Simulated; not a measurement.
{"formula": "ZrPt", "space_group": "Cmcm", "property": "relaxed structure and ground state", "method": {"name": "SCAN", "program": "VASP 6.6.1", "in_general": "The crystal is relaxed with density functional theory in VASP, a plane-wave PAW code, using SCAN, a meta-GGA functional, with spin. DFT starts from a learned potential's guess (PET-MAD or PET-OMat) where that lies near the starting structure, and from the starting structure too where the guess goes far. A few collinear magnetic orders are tried wherever a moment survives, and the relaxation keeps the starting symmetry unless such an order lowers it. All this is at 0 K, for perfectly ordered crystals, without zero-point energy, spin–orbit coupling, a Hubbard U or long-range dispersion forces. VASP gives the energies, forces and stresses, and our own optimiser moves the atoms and the cell, with the stress corrected for the finite cutoff."}, "structure": {"cell": {"a": 3.455, "b": 10.316, "c": 4.241}, "sites": [["Zr", "4c", 0, 0.1406, 0.25], ["Pt", "4c", 0, 0.4079, 0.25]], "relaxed_in": "SCAN", "starting_structure": "a calculated one from the Materials Project", "before_relaxation": {"space_group": "Cmcm", "cell": {"a": 3.433, "b": 10.407, "c": 4.282}, "sites": [["Zr", "4c", 0, 0.1413, 0.25], ["Pt", "4c", 0, 0.4077, 0.25]]}}, "values": {"volume_Å3_per_atom": 18.89, "density_g_per_cm3": 12.58, "formation_energy_eV_per_atom": -1.398, "band_gap_eV": 0.0, "magnetic_order": "none"}, "notes_on_the_results": {"notes": ["Relaxed ZrPt: space group Cmcm, 4 atoms in the primitive cell, 18.89 Å³ per atom, 12.58 g/cm³", "Neighbours: Zr has 7 Pt (1 at 2.76, 4 at 2.78 and 2 at 2.96 Å) and 8 Zr (2 at 3.45, 4 at 3.55 and 2 at 3.59 Å). Pt has 7 Zr (1 at 2.76, 4 at 2.78 and 2 at 2.96 Å) and 2 Pt at 2.85 Å.", "Formation energy: −1.398 eV per atom, from ω-Zr (space group P6/mmm; SCAN puts this form 15 meV per atom lower than hcp Zr) and fcc Pt (space group Fm-3m, ferromagnetic in SCAN, unlike the real metal).", "Magnetism: no moments. No lower state came from starting with parallel spins.", "Band gap (SCAN): none, so it is a metal. The density of states at the Fermi level, averaged over about 0.1 eV, is 0.39 per eV per atom."]}, "run_times": {"this_calculation": ["VASP, SCAN single point, 3 runs (4 atoms, light settings): from 72 s (324 k-points) to 3.4 min (324 k-points, spin-polarised) on 4 vCPUs (Intel Xeon), summing to 6.7 min.", "The learned potential PET-OMat, finite-difference Hessian to precondition DFT's relaxation, 2 runs (4 atoms): 8 to 12 s each on 4 vCPUs (AMD EPYC).", "VASP, SCAN relaxation (4 atoms, 240 k-points, 4 steps): 5.2 min on 4 vCPUs (Intel Xeon).", "VASP, SCAN relaxation (4 atoms, 1,536 k-points, 4 steps): 7.5 min on 16 vCPUs (Intel Xeon).", "VASP, SCAN single point with band energies (4 atoms, 576 k-points, bands at 262 k-points): 2.5 min on 16 vCPUs (AMD EPYC).", "Together these used 3.5 vCPU-hours."]}}